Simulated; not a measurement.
{"formula": "Sr2Sn", "space_group": "Pnma", "property": "self-trapping of a carrier as a small polaron", "of": {"carrier": "hole"}, "method": {"name": "r²SCAN supercell at one k-point, searched from several distortions in PBEsol, with the carrier's self-interaction avoided by taking its energy from an orbital of the distorted, neutral cell and its forces from a run with a twentieth of it", "program": "VASP 6.6.1, with our DFT code for the permittivities", "known_error": "In 34 cases in oxides and halides, of which only three were free holes, it agreed with measurement on whether a carrier traps itself."}, "notes": ["The supercell has 48 atoms, and its images lie 13.2 Å apart. In that cell, at one mean-value k-point, away from Γ, VASP relaxed three starting distortions with PBEsol, in which none bound the hole, and then the likeliest of them with r²SCAN. In r²SCAN, at that k-point, the undistorted cell's highest filled orbital is 73% on Sn and 27% on Sr, counting only what lies within spheres about the atoms.", "A starting distortion around a single atom was calculated for Sn and Sr.", "The values leave out spin–orbit coupling."], "caution": "The crystal's structure or ground state is in some doubt; see the notes after the results.", "values": {"trapping_energy_eV": 0.0}, "structure": {"cell": {"a": 8.462, "b": 5.377, "c": 10.102}, "sites": [["Sr", "4c", 0.0205, 0.25, 0.1793], ["Sr", "4c", 0.1544, 0.25, 0.5745], ["Sn", "4c", 0.2518, 0.25, 0.8941]], "relaxed_in": "r²SCAN", "starting_structure": "a measured one from the Crystallography Open Database"}, "ground_state": {"method": "r²SCAN", "program": "our DFT code", "energy_above_hull_meV_per_atom": 0, "magnetic_order": "none"}, "notes_on_the_results": {"notes": ["No self-trapped hole was found. From the likeliest starting structure it spread too far to count as localised in both functionals, even when the forces that it exerts on the atoms were artificially increased. So the trapping energy is given as 0. A large polaron, wider than the cell, isn't ruled out.", "The remaining notes are on the crystal's structure and ground state.", "Learned potentials relaxed some other structures of this formula and put them higher, and DFT didn't calculate them, so one may still be lower.", "At its size, the gap in r²SCAN is typically 20 to 40% too narrow, by our tests, and can be under half the real one."]}, "run_times": {"this_property": ["Our DFT code, r²SCAN single point, 2 runs (12 atoms): 14 s (24 k-points) and 25 s (90 k-points) on 4 vCPUs (Intel Xeon).", "Our DFT code, r²SCAN DFPT permittivity and Born charges with their ground state (12 atoms, 24 k-points): 2.7 min on 16 vCPUs (AMD EPYC).", "Our DFT code, r²SCAN DFPT Γ-point phonons with their ground state (12 atoms, 24 k-points): 6.1 min on 16 vCPUs (AMD EPYC)."]}}